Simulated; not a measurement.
{"material": "H-WTe₂ on PtS₂, antiparallel", "series": ["One layer on PtS₂, antiparallel, on a common lattice: the upper layer changes", "H-WTe₂ on one layer, antiparallel, on a common lattice: the lower layer changes"], "method": "Plane-wave PAW DFT in VASP, with static nuclei and a dipole correction, for a free-standing stack. It's relaxed in r²SCAN+rVV10 at 400 eV and 12×12 k-points, and again in each of rev-vdW-DF2, optB86b-vdW and LDA, on that method's own lattice. The layers are strained to one lattice, at which their tensions cancel, so there is no moiré. HSE06-D3(BJ) gives single points on the r²SCAN+rVV10 structures, at 350 eV and 9×9 k-points. Levels are generalised Kohn–Sham ones, on the mesh and the lines of symmetry, or for HSE06 on its mesh and at the main method's edges and valleys. Spin–orbit coupling is left out unless it's named, and starts with spin were tried in r²SCAN+rVV10. Each layer's type of structure is assumed, and it may never have been made in that form. The whole upper layer is shifted along the cell's long diagonal, and at each shift only its mean place in the plane is held. Each stacking keeps its symmetry, which in the hollows is threefold. Barriers and stresses are read from a Fourier series through those energies and slopes. Real bilayers switch by moving their walls, so the barrier gives no coercive field. The FFT grids are set by hand, so that compared runs share them, and VASP warns wherever one is under its accurate size.", "definitions": "In the eclipsed stacking the facing anions lie over each other, and the hollow ones are a third and two thirds of the cell's long diagonal from it. A stacking's letters are its planes' sites from the bottom, with capitals for the anions and a space between layers. Two layers are parallel if the sites run the same way from the first plane of each to its second. The binding energy is against the layers alone on the same lattice, per area of one interface, and a spacing is between the facing planes of atoms. The potential's step is the electrostatic potential in the vacuum above less that below, and so is positive where the dipole points up. An electron's vacuum level is that much higher below than above. The polarisation is the dipole per area, which is ε₀ times the step. The moved electrons are those that cross the middle of a gap as the layers are put together.", "known_errors": ["Against measurements, r²SCAN+rVV10's mean absolute error, as a share of their mean, is 16% for the steps of BN's and four dichalcogenides' parallel stacks of 2 to 6 layers (chiefly Wang et al., arXiv:2108.07659, and Cao et al., arXiv:2407.20303; 14 values, mostly too low; 18% in changes between like cases, with 13 of 16 the right way; mark met); 2.8% for a BN bilayer's steps up to 1.7 GPa (arXiv:2609.30491; 5 values, mostly too high; 13% in changes between like cases, with 10 of 10 the right way; mark met); 6% for the splittings at K between the layers of WSe₂ (2 values; 36% in changes between like cases, with 1 of 1 the right way; mark met); 7% for bilayers' shear modes (10 values, mostly too low; 29% in changes between like cases, with 4 of 4 the right way; mark met); 6% for their breathing modes (7 values, mostly too low; 48% in changes between like cases, with 5 of 5 the right way; mark met); 51% for a shear wall's width in WS₂ (Weston et al., arXiv:1911.12664, who don't define it; 1 value, too high; mark missed); 0.3% for hexagonal layers' lattice constants, against their bulk crystals' (11 values, mostly too high; 2.2% in changes between like cases, with 53 of 53 the right way; mark met); 1.6% for the distances between layers' middles, against their bulk crystals' (13 values, mostly too high; 3.4% in changes between like cases, with 67 of 67 the right way; mark met). The marks are our own, and were set beforehand.", "Barriers and binding energies weren't checked against measurements. In an early sample of these bilayers, the bridge's energy differs from the RPA's by 6% (40 cases, and 30% at worst) in r²SCAN+rVV10, and by 77% (40 cases, mostly above, and 124% at worst) in HSE06-D3(BJ). Neither the RPA nor HSE06-D3(BJ) has its own spacings, on which that energy depends steeply.", "The LDA has no long-range dispersion. Its binding energies in an early sample of bilayers differ from r²SCAN+rVV10's by 34% (144 cases, mostly below, and 50% at worst).", "In an early sample, Quantum ESPRESSO differs from VASP by 7% (47 cases, mostly below, and at worst −9.9 against +1.9 mV) in the step, and 11% (56 cases, mostly below, and 18% at worst) in the bridge's energy. Each such percentage is the sum of the differences' sizes over the sum of the values'. A later case can differ by more than the sample's worst.", "A Janus layer's own step differs between the codes through Quantum ESPRESSO's potentials, which were made for PBE. In one MoSSe layer its step is 11% under VASP's with PseudoDojo's and 5% over with SG15's, while harder potentials move VASP's by under 2%.", "Band edges and gaps weren't checked against measurements. These methods' gaps, HSE06's included, are usually under a free layer's quasiparticle gap."], "layers_from_the_bottom": [{"layer": "PtS₂", "structure": "octahedral (T)", "r²SCAN+rVV10": {"own_lattice_constant_A": 3.527, "strain_percent": 0.18, "size_of_its_own_step_V": 0.0}}, {"layer": "H-WTe₂", "structure": "trigonal prismatic (H)", "r²SCAN+rVV10": {"own_lattice_constant_A": 3.541, "strain_percent": -0.2, "size_of_its_own_step_V": 0.0}}], "symmetry": "The two hollow stackings aren't related by symmetry, so they can differ in energy, and their dipoles needn't be opposite.", "lattice_constant_A": {"r²SCAN+rVV10": 3.534, "rev-vdW-DF2": 3.539, "optB86b-vdW": 3.535, "LDA": 3.496}, "binding_energy_in_the_lower_hollow_meV_per_A2": {"r²SCAN+rVV10": 21.72, "LDA": 16.56}, "stackings": {"first hollow": {"sites": "AbC AcA", "spacing_A": {"r²SCAN+rVV10": 3.154, "rev-vdW-DF2": 3.007, "optB86b-vdW": 3.017, "LDA": 2.851}, "potential's_step_mV": {"r²SCAN+rVV10": 415.2, "rev-vdW-DF2": 512.9, "optB86b-vdW": 502.1, "LDA": 567.7, "HSE06-D3(BJ)": 326.6}, "upward_force_left_on_the_upper_layer_eV_per_A_per_cell": {"HSE06-D3(BJ)": -0.177}, "electrons_moved_up_1e12_per_cm2": {"r²SCAN+rVV10": [-13.22]}, "shear_mode_of_rigid_layers_per_cm": {"r²SCAN+rVV10": 18.5, "rev-vdW-DF2": 20.8, "optB86b-vdW": 20.5, "LDA": 24.4}, "breathing_mode_of_rigid_layers_per_cm": {"r²SCAN+rVV10": 25.5, "rev-vdW-DF2": 27.3, "optB86b-vdW": 26.9, "LDA": 29.9}, "gap_eV": {"r²SCAN+rVV10": 0.676, "rev-vdW-DF2": 0.674, "rev-vdW-DF2 with spin–orbit coupling": 0.428, "optB86b-vdW": 0.673, "LDA": 0.85, "HSE06": 0.974}, "valence_and_conduction_edges_against_the_vacuum_above_eV": {"r²SCAN+rVV10": [-4.875, -4.199], "rev-vdW-DF2": [-4.921, -4.247], "rev-vdW-DF2 with spin–orbit coupling": [-4.647, -4.219], "optB86b-vdW": [-4.871, -4.198], "LDA": [-4.997, -4.148], "HSE06": [-4.991, -4.017]}, "their_places": {"r²SCAN+rVV10": ["K, with 0% and 100% on the layers from the bottom", "0.50 of the way from Γ to M, with 91% and 9% on the layers from the bottom"], "rev-vdW-DF2 with spin–orbit coupling": ["K, with 0% and 100% on the layers from the bottom", "0.50 of the way from Γ to M, with 86% and 14% on the layers from the bottom"], "HSE06": ["K, with 0% and 100% on the layers from the bottom", "0.50 of the way from Γ to M, with 92% and 8% on the layers from the bottom"]}}, "second hollow": {"sites": "AbC BaB", "energy_over_the_first_hollow_meV_per_cell": {"r²SCAN+rVV10": 18.6, "optB86b-vdW": 24.12, "LDA": 36.19, "HSE06-D3(BJ)": 41.02}, "spacing_A": {"r²SCAN+rVV10": 3.285, "rev-vdW-DF2": 3.161, "optB86b-vdW": 3.169, "LDA": 3.049}, "potential's_step_mV": {"r²SCAN+rVV10": 237.0, "rev-vdW-DF2": 312.1, "optB86b-vdW": 305.4, "LDA": 292.4, "HSE06-D3(BJ)": 146.0}, "upward_force_left_on_the_upper_layer_eV_per_A_per_cell": {"HSE06-D3(BJ)": -0.162}, "electrons_moved_up_1e12_per_cm2": {"r²SCAN+rVV10": [-7.17]}, "shear_mode_of_rigid_layers_per_cm": {"r²SCAN+rVV10": 14.1, "rev-vdW-DF2": 15.2, "optB86b-vdW": 15.1, "LDA": 16.5}, "breathing_mode_of_rigid_layers_per_cm": {"r²SCAN+rVV10": 25.1, "rev-vdW-DF2": 26.1, "optB86b-vdW": 25.9, "LDA": 27.0}, "gap_eV": {"r²SCAN+rVV10": 0.455, "rev-vdW-DF2": 0.426, "optB86b-vdW": 0.427, "LDA": 0.495, "HSE06": 0.767}, "valence_and_conduction_edges_against_the_vacuum_above_eV": {"r²SCAN+rVV10": [-4.873, -4.418], "rev-vdW-DF2": [-4.92, -4.494], "optB86b-vdW": [-4.87, -4.444], "LDA": [-4.993, -4.498], "HSE06": [-4.988, -4.221]}, "their_places": {"r²SCAN+rVV10": ["K, with 2% and 98% on the layers from the bottom", "0.70 of the way from Γ to K, with 97% and 3% on the layers from the bottom"], "rev-vdW-DF2 with spin–orbit coupling": ["K, with 6% and 94% on the layers from the bottom", "0.70 of the way from Γ to K, with 95% and 5% on the layers from the bottom"], "HSE06": ["K, with 1% and 99% on the layers from the bottom", "0.46 of the way from Γ to M, with 94% and 6% on the layers from the bottom"]}}, "bridge": {"sites": "midway between the hollows", "energy_over_the_first_hollow_meV_per_cell": {"r²SCAN+rVV10": 30.76, "LDA": 49.9, "HSE06-D3(BJ)": 62.59}, "spacing_A": {"r²SCAN+rVV10": 3.362, "LDA": 3.133}, "potential's_step_mV": {"r²SCAN+rVV10": 277.9, "LDA": 361.8, "HSE06-D3(BJ)": 190.5}, "upward_force_left_on_the_upper_layer_eV_per_A_per_cell": {"HSE06-D3(BJ)": -0.155}}, "eclipsed": {"sites": "AbC CbC", "energy_over_the_first_hollow_meV_per_cell": {"r²SCAN+rVV10": 101.8, "optB86b-vdW": 113.15, "LDA": 122.56, "HSE06-D3(BJ)": 202.75}, "spacing_A": {"r²SCAN+rVV10": 3.974, "rev-vdW-DF2": 3.875, "optB86b-vdW": 3.877, "LDA": 3.879}, "potential's_step_mV": {"r²SCAN+rVV10": 132.2, "rev-vdW-DF2": 191.5, "optB86b-vdW": 182.4, "LDA": 164.4, "HSE06-D3(BJ)": 64.1}, "upward_force_left_on_the_upper_layer_eV_per_A_per_cell": {"HSE06-D3(BJ)": -0.117}}}, "sliding_between_the_hollows": {"change_in_the_step_from_the_first_to_the_second_mV": {"r²SCAN+rVV10": -178.2, "rev-vdW-DF2": -200.8, "optB86b-vdW": -196.6, "LDA": -275.3, "HSE06-D3(BJ)": -180.7}, "half_the_change_in_polarisation_pC_per_m": {"r²SCAN+rVV10": 0.789, "rev-vdW-DF2": 0.889, "optB86b-vdW": 0.871, "LDA": 1.219, "HSE06-D3(BJ)": 0.8}, "methods_agree_on_that_change's_sign": "yes", "methods_agree_on_the_lower_hollow": "yes", "barrier_from_the_lower_hollow_meV_per_cell": {"r²SCAN+rVV10": 31.39, "LDA": 51.38}, "barrier_from_the_lower_hollow_meV_per_A2": {"r²SCAN+rVV10": 2.903, "LDA": 4.853}, "barrier_from_the_higher_hollow_meV_per_cell": {"r²SCAN+rVV10": 12.8, "LDA": 15.19}, "largest_shear_stress_out_of_the_lower_hollow_MPa": {"r²SCAN+rVV10": 664.0, "optB86b-vdW": 800.0, "LDA": 1119.0}}, "r²SCAN+rVV10_along_the_long_diagonal": {"shift_from_the_eclipsed_stacking_A": [0.0, 1.02, 2.04, 2.55, 3.06, 3.57, 4.08, 5.101], "energy_meV_per_cell": [101.8, 69.0, 0.0, 16.13, 30.76, 27.15, 18.6, 70.93], "spacing_A": [3.974, 3.661, 3.154, 3.253, 3.362, 3.339, 3.285, 3.676], "potential's_step_mV": [132.2, 211.6, 415.2, 357.3, 277.9, 243.0, 237.0, 187.2]}, "r²SCAN+rVV10_structure_in_the_first_hollow": {"cell_A": [[3.0603, -1.7669, 0.0], [3.0603, 1.7669, 0.0], [0.0, 0.0, 24.0]], "fractional_positions": {"S": "0.0000 0.0000 0.3073; 0.6667 0.6667 0.4110", "Pt": "0.3333 0.3333 0.3594", "Te": "0.0000 0.0000 0.5424; 0.0000 0.0000 0.6926", "W": "0.6667 0.6667 0.6175"}}, "run_times": ["r²SCAN+rVV10 relaxation in VASP, 15 runs (3 to 6 atoms): 51 to 473 s each on 8 vCPUs (AMD EPYC, Intel Xeon).", "r²SCAN+rVV10 relaxation in VASP, 6 runs (6 atoms): 228 to 730 s each on 16 vCPUs (AMD EPYC, Intel Xeon).", "r²SCAN+rVV10 single point and bands in VASP, 2 runs (6 atoms): 118 to 122 s each on 16 vCPUs (AMD EPYC, Intel Xeon).", "r²SCAN+rVV10 single points in VASP, 2 runs (6 atoms): 391 to 607 s each on 8 vCPUs (AMD EPYC).", "rev-vdW-DF2 relaxation in VASP, 18 runs (3 to 6 atoms): 27 to 579 s each on 8 vCPUs (AMD EPYC, Intel Xeon).", "rev-vdW-DF2 single point and bands in VASP, 2 runs (6 atoms): 96 to 164 s each on 8 vCPUs (AMD EPYC, Intel Xeon).", "rev-vdW-DF2 single point and bands with spin–orbit coupling in VASP, 2 runs (6 atoms): 340 to 525 s each on 16 vCPUs (AMD EPYC).", "rev-vdW-DF2 single points in VASP, 2 runs (6 atoms): 224 to 327 s each on 8 vCPUs (AMD EPYC, Intel Xeon).", "optB86b-vdW relaxation in VASP, 18 runs (3 to 6 atoms): 27 to 782 s each on 8 vCPUs (AMD EPYC, Intel Xeon).", "optB86b-vdW single point and bands in VASP, 2 runs (6 atoms): 110 to 214 s each on 8 vCPUs (AMD EPYC).", "optB86b-vdW single points in VASP, 2 runs (6 atoms): 328 to 331 s each on 8 vCPUs (AMD EPYC).", "LDA relaxation in VASP, 18 runs (3 to 6 atoms): 20 to 484 s each on 8 vCPUs (AMD EPYC, Intel Xeon).", "LDA single point and bands in VASP, 2 runs (6 atoms): 119 to 167 s each on 8 vCPUs (AMD EPYC).", "LDA single points in VASP, 2 runs (6 atoms): 225 to 289 s each on 8 vCPUs (AMD EPYC).", "HSE06-D3(BJ) single point in VASP, 4 runs (6 atoms): 895 to 1,743 s each on 32 vCPUs (AMD EPYC, Intel Xeon).", "r²SCAN+rVV10 single points with spin in VASP, 2 runs (6 atoms): 426 to 863 s each on 8 vCPUs (AMD EPYC, Intel Xeon).", "r²SCAN+rVV10 single points of the layers, together and alone, in VASP, 2 runs (6 atoms): 163 to 232 s each on 8 vCPUs (AMD EPYC, Intel Xeon)."]}